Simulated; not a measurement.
{"formula": "NpPtSb", "space_group": "F-43m", "property": "band gap", "method": {"name": "HSE06, without phonons or spin–orbit coupling", "program": "dft", "known_error": "We have no test on such magnets, and in our tests on four magnetic dioxides of actinides HSE06 missed the measured gap by 0.3 eV on average."}, "notes": ["Whether the gap is direct is judged in the zone of the magnetic cell, which is twice as large as the crystal's primitive cell and folds its bands.", "Spin–orbit coupling, which is left out, splits the 5f bands of neptunium, and may change this gap markedly.", "HSE06 with spin–orbit coupling isn't set up here for magnets.", "The remaining notes are on the crystal's structure and ground state.", "A partly filled 5f shell has several states in r²SCAN, and a calculation can end in one that is up to 0.1 eV per atom above the lowest, with another gap and another ranking of the magnetic orders.", "The ground state's moments on neptunium are the spins alone, without the orbital moments that spin–orbit coupling brings. The real moments on neptunium, and their order, may be quite different, or they may vanish.", "r²SCAN can choose the wrong magnetic order, or give one to a crystal that really has none."], "structure": {"cell": {"a": 6.69}, "sites": [["Np", "4a", 0, 0, 0], ["Pt", "4c", 0.25, 0.25, 0.25], ["Sb", "4b", 0.5, 0.5, 0.5]], "relaxed_in": "r²SCAN", "starting_structure": "a calculated one from the Open Quantum Materials Database"}, "values": {"band_gap_eV": 0.54, "gap_type": "direct", "least_direct_gap_eV": 0.54, "band_gap_with_spin_orbit_eV": null}, "ground_state": {"method": "r²SCAN", "program": "dft", "energy_above_hull_meV_per_atom": 0, "band_gap_eV": 0.14, "band_gap_with_spin_orbit_eV": 0.0, "magnetic_order": "antiferromagnetic"}, "run_times": {"this_property": ["HSE06 single point with band energies, 3 runs (6 atoms, 75 k-points, spin-polarised): from 93 s to 3.4 min (both of those: bands at 3 k-points) on 16 vCPUs (Intel Xeon), summing to 8.0 min.", "PBEsol+U single point, 2 runs (6 atoms, 3×3×3 k-mesh, spin-polarised): 5 to 6 s each on 4 vCPUs (AMD EPYC).", "PBEsol+U search for the lowest filling of the orbitals (6 atoms, 3×3×3 k-mesh, spin-polarised, light settings): 12 s on 4 vCPUs (AMD EPYC).", "Together these used 2.2 vCPU-hours."]}}